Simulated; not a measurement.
{"formula": "La8CoSn2", "space_group": "C2/m", "property": "Bader charges", "method": {"name": "r²SCAN, with Bader's analysis of the density", "program": "our DFT code", "known_error": "In our tests on over 100 crystals, our DFT code's and VASP's mean charges of an element differed by 0.01 e in the median, and by about 0.3 e at most, in perchlorates, where our DFT code's match a calculation with all the electrons."}, "notes": ["Sites are numbered by element in the order of the structure's list, and are given only where an element's atoms differ by 0.05 e or more.", "A Bader charge is not an oxidation state: in a salt it's usually smaller, and in an alloy it also counts how the atoms share the space.", "Our own script averages the atoms' charges, and gives any maximum of the density on a bond between two like atoms of a non-metal or metalloid to those atoms.", "Electrons between the atoms, as in an electride, count as an atom's unless the density has a maximum there.", "The values leave out spin–orbit coupling.", "The remaining notes are on the crystal's structure and ground state.", "r²SCAN puts the magnetic metals Cr, Fe and Co too low in energy beside many of their compounds, so one that has been made can seem unstable, most of all where that element is among its competing phases."], "caution": "The crystal's structure or ground state is in some doubt; see the notes after the results.", "structure": {"cell": {"a": 18.872, "b": 5.618, "c": 6.808, "beta": 109.07}, "sites": [["La", "4i", 0.0839, 0, 0.7839], ["La", "4i", 0.145, 0, 0.3548], ["La", "4i", 0.2791, 0, 0.8205], ["La", "4i", 0.4975, 0, 0.7812], ["Co", "2a", 0, 0, 0], ["Sn", "4i", 0.3322, 0, 0.3517]], "relaxed_in": "r²SCAN", "starting_structure": "a calculated one from the Alexandria database"}, "values": {"mean_charges_e": {"La": 0.69, "Co": -1.75, "Sn": -1.89}, "charges_of_unlike_sites_e": {"La1": 0.54, "La2": 0.79, "La3": 0.81, "La4": 0.62}, "mean_basin_volumes_Å3": {"La": 29.2, "Co": 25.4, "Sn": 41.0}}, "ground_state": {"method": "r²SCAN", "program": "our DFT code", "energy_above_hull_meV_per_atom": 42, "magnetic_order": "antiferromagnetic"}, "notes_on_the_results": {"notes": ["The remaining notes are on the crystal's structure and ground state.", "DFT often gives a metal weak moments that the real one lacks, so this one's may not be real."]}, "run_times": {"this_property": ["Our DFT code, r²SCAN single point with Bader charges, 2 runs (22 atoms, 144 k-points, spin-polarised): 2.4 to 4.4 min each on 16 vCPUs (AMD EPYC)."]}}